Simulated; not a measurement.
{"material": "amorphous Si₁₁As₈Te₈₁", "family": "selector and phase-change alloys", "design": {"base": "Te", "second": "As", "second_percent": 8, "third": "Si", "third_percent": 11, "fourth": null, "fourth_percent": 0}, "nominal_atomic_percent": {"As": 8.0, "Si": 11.0, "Te": 81.0}, "method": "One cell of this glass, which learned potentials quenched from the melt and DFT then relaxed. One cell's values scatter about the glass's. The melts were cooled under a load, which was chosen to bring six trial glasses near their measured densities. So fast a quench leaves more disorder than a real glass has, and the composition may really crystallise or unmix. VASP then calculated the cells in r²SCAN+rVV10 at one k-point, without spin. A cell counts as relaxed if no force is over 0.15 eV/Å. A learned potential proposes how the ions follow a strain or a field, and directions in which it slides are pinned. That can leave one cell's modulus a fifth too high. The moduli are Voigt's averages, an upper bound. Neighbours are counted within 0.4 Å of the sum of their covalent radii but not across four-membered rings, and their means are over the atoms. The mean bond length averages each kind of bond's median. The formation energy is from the elements' crystals and molecules, whose runs had their own cutoff and k-meshes, with no correction. The electrons' responses are plain r²SCAN's. The spectrum is of independent electrons on a finer mesh, with the empty bands raised by HSE06's shift. Tauc's line is fitted where α is 100,000 to 400,000 per cm. The index is at 1550 nm, from that spectrum alone. The index leaves out the defects' absorption, below the Tauc gap or under 0.25 eV in r²SCAN. A nearly gapless cell's index can be a fifth from the others'.", "check_against_measurements": {"summary": "Against measurements on chalcogenide films and glasses, this method's mean error, and its root-mean-square error in a change, were: density 3% low and 4% (32 cases, and 1 with no value); Young's modulus 14% low and 20% (32 cases); index 7% high and 11% (18 cases); dielectric constant κ 4% high and 24% (8 cases, and 2 with no value); Tauc gap 22% low and 29% (27 cases). Over amorphous materials of all sorts, they were 1% high and 2% for 50 bond lengths, and 1% high and 13% for 53 coordination numbers. Between like materials the Tauc gap did no better than predicting no change. There were too few cases to judge dielectric constant κ. No formation energy or thermal conductivity was compared.", "properties": {"density": {"bar": "met", "least_change_taken_as_resolved": "10%"}, "Young's modulus": {"bar": "missed, with an error in a change of 20%, against a bar of 13% and 44% for predicting no change", "least_change_taken_as_resolved": "22%"}, "refractive index": {"bar": "missed, with an error in a change of 11%, against a bar of 3.5% and 22% for predicting no change", "least_change_taken_as_resolved": "13%"}, "mean bond length": {"bar": "missed, with an error in a change of 2.7% among films, against a bar of 2% and 22% for predicting no change", "least_change_taken_as_resolved": "4%"}, "mean coordination number": {"bar": "missed, with an error in a change of 13% (15% among films), against a bar of 10% and 69% for predicting no change", "least_change_taken_as_resolved": "17%"}}, "failed": {"Tauc gap, between like materials": "an error in a change of 29%, against a bar of 9% and 24% for predicting no change"}}, "atoms_in_the_cell": {"As": 8, "Si": 11, "Te": 81}, "density_g_per_cm3": 5.242, "youngs_modulus_gpa": 17.309, "mean_coordination": 2.52, "mean_bond_length_angstrom": 2.705, "formation_energy_ev_per_atom": 0.088, "refractive_index": 4.412, "tauc_gap_ev": 0.638, "bulk_modulus_gpa": 14.004, "shear_modulus_gpa": 6.688, "hse06_gap_between_levels_at_gamma_ev": 0.896, "failures": ["It gave no response to a field. The electrons didn't reach self-consistency."], "structure_from_the_learned_potential": {"cubic_cell_side_angstrom": 15.077, "positions_angstrom": {"As": [[12.621, 1.378, 0.048], [12.421, 12.937, 1.949], [13.379, 5.646, 11.749], [10.369, 10.813, 8.805], [14.203, 0.071, 11.622], [12.229, 12.187, 12.683], [0.685, 6.835, 1.449], [13.784, 2.234, 10.533]], "Si": [[11.585, 5.233, 8.538], [2.941, 6.279, 1.012], [4.761, 6.846, 13.611], [8.54, 7.086, 8.245], [2.967, 7.428, 4.347], [5.719, 1.828, 2.368], [8.72, 5.296, 6.756], [11.804, 1.796, 2.254], [10.795, 3.032, 8.63], [14.582, 7.932, 14.688], [7.392, 2.817, 14.241]], "Te": [[6.928, 0.322, 14.186], [5.729, 2.36, 4.832], [3.163, 4.907, 13.995], [2.779, 11.63, 5.315], [4.935, 10.925, 3.651], [3.198, 11.881, 0.808], [6.206, 7.61, 8.937], [2.993, 1.118, 14.257], [13.395, 9.738, 6.473], [10.299, 0.482, 14.265], [8.96, 9.246, 7.057], [11.172, 2.213, 10.96], [7.396, 0.022, 1.872], [11.173, 12.32, 6.64], [9.417, 1.907, 5.113], [8.959, 7.814, 3.96], [5.05, 0.163, 8.168], [3.776, 10.155, 7.69], [7.078, 5.41, 4.912], [15.072, 3.389, 6.589], [13.158, 3.759, 3.021], [1.521, 13.249, 2.954], [11.189, 9.485, 3.34], [14.264, 11.838, 3.541], [7.527, 11.08, 1.448], [9.062, 9.605, 11.41], [3.355, 5.177, 3.271], [11.676, 1.547, 6.749], [0.522, 2.865, 2.204], [11.161, 5.727, 6.116], [4.795, 7.989, 0.784], [12.277, 6.904, 15.016], [10.4, 12.633, 14.485], [7.165, 6.313, 13.06], [5.279, 0.986, 10.962], [5.031, 5.103, 9.202], [6.498, 3.761, 12.057], [14.906, 5.898, 5.444], [8.232, 12.416, 11.857], [6.249, 3.937, 1.133], [2.992, 2.112, 7.869], [9.315, 14.208, 7.592], [10.994, 13.288, 10.6], [10.07, 6.454, 10.174], [14.001, 5.661, 9.147], [12.625, 7.224, 2.639], [3.761, 8.447, 11.936], [3.351, 1.028, 1.911], [1.698, 0.162, 11.11], [8.572, 6.85, 1.377], [4.275, 12.46, 11.762], [12.679, 9.612, 9.232], [6.977, 12.653, 7.314], [4.361, 14.951, 5.186], [8.293, 3.269, 8.254], [2.723, 6.199, 10.29], [0.869, 0.332, 7.592], [9.165, 11.824, 3.644], [2.089, 13.386, 13.782], [9.717, 3.194, 2.522], [0.618, 10.997, 12.565], [5.294, 8.404, 4.698], [4.918, 10.596, 13.73], [0.773, 1.45, 4.676], [11.305, 14.758, 3.54], [0.022, 11.917, 6.864], [1.636, 11.322, 9.052], [14.437, 10.46, 14.963], [7.91, 0.222, 10.985], [2.094, 2.971, 10.522], [6.893, 13.572, 4.568], [9.098, 9.267, 0.149], [1.421, 8.859, 2.934], [13.538, 13.846, 9.456], [14.077, 14.372, 0.537], [6.323, 11.329, 10.041], [9.827, 3.479, 14.423], [0.058, 7.578, 12.222], [14.653, 3.54, 12.675], [11.695, 9.616, 12.256], [1.978, 7.223, 6.65]]}}, "structure_relaxed_by_dft": {"cubic_cell_side_angstrom": 15.272, "positions_angstrom": {"As": [[12.678, 1.107, 14.779], [12.162, 13.556, 2.227], [13.465, 5.798, 11.896], [10.294, 10.775, 9.156], [14.333, 0.127, 11.779], [12.32, 12.403, 12.985], [0.586, 6.983, 1.49], [13.84, 2.295, 10.697]], "Si": [[11.707, 5.257, 8.553], [2.822, 6.475, 0.95], [4.784, 6.957, 13.726], [8.602, 7.008, 8.171], [2.938, 7.671, 4.433], [5.977, 1.826, 2.761], [8.9, 5.248, 6.637], [12.455, 2.205, 1.626], [11.004, 3.032, 8.756], [14.722, 7.936, 14.824], [7.226, 2.725, 14.711]], "Te": [[6.781, 0.206, 14.801], [5.853, 2.511, 5.19], [3.193, 5.027, 14.194], [2.42, 11.712, 5.54], [4.839, 10.991, 3.177], [2.698, 11.938, 0.691], [6.222, 7.564, 8.621], [2.993, 1.065, 14.886], [13.554, 9.901, 6.86], [10.178, 0.21, 14.467], [9.092, 9.278, 7.186], [11.225, 2.325, 11.15], [7.966, 0.361, 2.238], [11.386, 12.61, 6.843], [10.642, 1.78, 5.021], [8.871, 8.141, 3.795], [5.717, 14.905, 8.253], [3.76, 10.392, 7.729], [7.248, 5.181, 4.78], [14.857, 3.698, 6.248], [14.332, 3.848, 1.842], [1.077, 13.226, 3.013], [11.287, 9.503, 3.267], [13.887, 11.966, 3.431], [7.358, 11.305, 1.971], [9.378, 9.723, 11.617], [3.414, 5.467, 3.274], [12.128, 1.157, 7.368], [1.263, 2.112, 1.985], [11.352, 5.807, 6.12], [4.587, 8.261, 0.641], [12.454, 6.815, 15.094], [10.396, 12.709, 14.72], [7.17, 6.351, 13.22], [5.234, 0.79, 12.22], [5.222, 5.101, 9.431], [6.374, 3.594, 12.491], [14.98, 6.259, 5.334], [8.172, 12.56, 11.865], [6.16, 3.921, 1.385], [3.426, 2.28, 8.19], [9.601, 14.526, 7.816], [11.1, 13.351, 10.804], [10.064, 6.376, 10.148], [14.082, 5.715, 9.31], [12.662, 7.214, 2.555], [3.758, 8.484, 11.96], [3.932, 0.297, 2.184], [1.639, 0.32, 11.295], [8.49, 7.126, 1.294], [4.175, 12.511, 11.621], [12.673, 9.616, 9.436], [7.322, 12.739, 7.38], [4.701, 14.888, 5.304], [8.627, 3.014, 7.867], [2.888, 6.245, 10.341], [1.555, 0.605, 7.019], [9.974, 12.199, 4.488], [1.755, 13.56, 13.883], [10.378, 3.595, 2.048], [0.451, 11.158, 12.682], [5.125, 8.911, 5.077], [4.544, 10.769, 13.84], [1.717, 2.516, 4.903], [12.773, 0.599, 3.641], [0.142, 12.111, 7.138], [2.009, 11.864, 9.48], [14.386, 10.473, 15.024], [7.395, 15.212, 10.682], [1.975, 3.056, 10.513], [7.3, 13.856, 4.69], [7.785, 9.495, 15.215], [1.319, 9.03, 2.997], [13.634, 14.05, 9.659], [14.028, 14.431, 0.556], [6.273, 11.227, 10.286], [9.687, 3.487, 14.609], [0.109, 7.554, 12.389], [14.764, 3.658, 12.742], [11.768, 9.806, 13.127], [1.882, 7.302, 6.697]]}}, "run_times": ["melt and quench on a learned NEP in LAMMPS, and an anneal on PET-MAD-S 1.6, 6 runs (100 atoms): 785 to 2,412 s each on 4 vCPUs (AMD EPYC).", "r²SCAN+rVV10 relaxation in VASP, 6 runs (100 atoms): 1,087 to 3,372 s each on 16 vCPUs (AMD EPYC).", "a step, with no result, 4 runs: 130 to 13,209 s each on 16 vCPUs (AMD EPYC).", "r²SCAN+rVV10 elastic constants in VASP, 6 runs (100 atoms): 1,066 to 2,605 s each on 16 vCPUs (AMD EPYC, Intel Xeon).", "HSE06 levels in VASP, 4 runs (100 atoms): 177 to 293 s each on 16 vCPUs (AMD EPYC, Intel Xeon).", "r²SCAN optical spectrum in VASP, 4 runs (100 atoms): 564 to 883 s each on 16 vCPUs (AMD EPYC, Intel Xeon)."]}